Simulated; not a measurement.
{"formula": "NaMn(SCN)3·3H2O", "space_group": "P-3", "property": "electronic permittivity and Born charges", "method": {"name": "HSE06 perturbation theory, with the ions held, on the structure from r²SCAN+rVV10, in its magnetic order", "program": "dft", "known_error": "In our tests of HSE06 on 15 magnetic insulators, beside four in which it gave no value or didn't finish, the electronic permittivity was typically 6% from the measured one, and no crystal's mean error was much over 10%, except in two compounds of Eu, whose values were 20 and 51% too high, but no tested crystal was molecular or hydrogen-bonded or was made of layers or chains."}, "notes": ["The indices and the reflectance, at normal incidence, hold well below the gap and above the vibrations, and the polarisability is by Clausius and Mossotti's relation. A single permittivity is a mean over directions, and the single index and the reflectance follow from the mean electronic permittivity. The principal indices are listed lowest first, and the birefringence is their spread.", "Tensors have x along a and y in the plane of a and b, and a Born tensor is that of the atom at its site's listed position, with a row for each direction of the field. An element's sites are numbered in the structure's order.", "The structure's stability wasn't tested in HSE06.", "The remaining notes are on the crystal's structure and ground state.", "Without a U, the gap in r²SCAN+rVV10 of a compound with moments on an open d shell can be several times too narrow.", "r²SCAN+rVV10 can choose the wrong magnetic order, or give one to a crystal that really has none."], "structure": {"cell": {"a": 9.952, "c": 6.155}, "sites": [["Na", "1a", 0, 0, 0], ["Na", "1b", 0, 0, 0.5], ["Mn", "2d", "1/3", "2/3", 0.0311], ["C", "6g", 0.0248, 0.4166, 0.782], ["O", "6g", 0.0214, 0.8306, 0.7582], ["N", "6g", 0.147, 0.4835, 0.8665], ["H", "6g", 0.0718, 0.2706, 0.2579], ["H", "6g", 0.1064, 0.8099, 0.7719], ["S", "6g", 0.1432, 0.678, 0.3369]], "relaxed_in": "r²SCAN+rVV10", "starting_structure": "a measured one from the Crystallography Open Database"}, "values": {"electronic_permittivity": 3.02, "refractive_index": 1.74, "principal_refractive_indices": [1.603, 1.8, 1.8], "birefringence": 0.197, "reflectance_below_the_gap": 0.072, "electronic_polarisability_Å3_per_formula_unit": 25.3, "electronic_permittivity_tensor": [[3.24, 0, 0], [0, 3.24, 0], [0, 0, 2.57]], "born_charges_e": [{"site": "Na1", "mean": 1.04, "tensor": [[1.05, 0.03, 0], [-0.03, 1.05, 0], [0, 0, 1.03]]}, {"site": "Na2", "mean": 1.09, "tensor": [[1.1, 0.06, 0], [-0.06, 1.1, 0], [0, 0, 1.07]]}, {"site": "Mn", "mean": 2.71, "tensor": [[3.0, 0.18, 0], [-0.18, 3.0, 0], [0, 0, 2.12]]}, {"site": "C", "mean": 1.03, "tensor": [[1.95, 1.39, 1.34], [1.24, 0.76, 0.78], [0.64, 0.33, 0.39]]}, {"site": "O", "mean": -0.99, "tensor": [[-1.14, -0.36, -0.08], [-0.31, -0.89, -0.12], [0.09, -0.01, -0.92]]}, {"site": "N", "mean": -1.45, "tensor": [[-2.14, -1.02, -0.99], [-0.8, -1.31, -0.65], [-0.4, -0.36, -0.9]]}, {"site": "H1", "mean": 0.55, "tensor": [[0.7, 0.48, 0.13], [0.32, 0.58, 0.08], [-0.06, -0.06, 0.37]]}, {"site": "H2", "mean": 0.49, "tensor": [[0.67, 0.11, 0.06], [0.3, 0.33, 0.11], [-0.01, 0.06, 0.48]]}, {"site": "S", "mean": -0.9, "tensor": [[-1.37, -0.52, -0.3], [-0.52, -0.84, -0.25], [-0.14, -0.18, -0.48]]}]}, "ground_state": {"method": "r²SCAN+rVV10", "program": "dft", "energy_above_hull_meV_per_atom": 151, "magnetic_order": "antiferromagnetic"}, "notes_on_the_results": {"notes": ["The remaining notes are on the crystal's structure and ground state.", "Its volume ends 6% smaller than in the measured structure from which it began. The calculation leaves out thermal and zero-point expansion."]}, "run_times": {"this_property": ["HSE06 single point (40 atoms, 9 k-points, spin-polarised): 44 s on 16 vCPUs (AMD EPYC).", "HSE06 DFPT permittivity and Born charges with their ground state (40 atoms, 9 k-points, further k-points of its own for the field's response, spin-polarised): 11 min on 32 vCPUs (AMD EPYC).", "Together these used 6.0 vCPU-hours."]}}